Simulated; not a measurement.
{"formula": "Si3N4", "space_group": "Fd-3m", "property": "relaxed structure and ground state", "method": {"name": "r²SCAN", "program": "dft", "in_general": "The crystal is relaxed with density functional theory in a plane-wave PAW code, using r²SCAN, a meta-GGA functional, with spin. DFT starts from a learned potential's guess (PET-MAD or PET-OMat) where that lies near the starting structure, and from the starting structure too where the guess goes far. A few collinear magnetic orders are tried wherever a moment survives, and the relaxation keeps the starting symmetry unless such an order lowers it. All this is at 0 K, for perfectly ordered crystals, without zero-point energy, spin–orbit coupling, a Hubbard U or long-range dispersion forces."}, "values": {"volume_Å3_per_atom": 8.25, "density_g_per_cm3": 4.03, "formation_energy_eV_per_atom": -1.122, "cohesive_energy_eV_per_atom": 5.86, "band_gap_eV": 4.03, "least_direct_gap_eV": 4.05, "magnetic_order": "none"}, "structure": {"origin_choice": 2, "cell": {"a": 7.73}, "sites": [["Si", "8a", 0.125, 0.125, 0.125], ["Si", "16d", 0.5, 0.5, 0.5], ["N", "32e", 0.2574, 0.2574, 0.2574]], "relaxed_in": "r²SCAN", "starting_structure": "a calculated one from the Open Quantum Materials Database", "before_relaxation": {"space_group": "Fd-3m", "origin_choice": 2, "cell": {"a": 7.747}, "sites": [["Si", "8a", 0.125, 0.125, 0.125], ["Si", "16d", 0.5, 0.5, 0.5], ["N", "32e", 0.2574, 0.2574, 0.2574]]}}, "notes_on_the_results": {"notes": ["Relaxed Si₃N₄: space group Fd-3m, 14 atoms in the primitive cell, 8.25 Å³ per atom, 4.03 g/cm³", "Neighbours: Si1 has 4 N at 1.77 Å [SiN₄ tetrahedron]. Si2 has 6 N at 1.88 Å [SiN₆ octahedron, angles 86 to 94°]. N has 4 Si (1 at 1.77 and 3 at 1.88 Å). The shortest Si–Si distance is 2.73 Å.", "Formation energy: −1.122 eV per atom, from Si (space group Fd-3m) and N₂ molecules.", "Magnetism: no moments survive from a start with parallel spins.", "Band gap (r²SCAN): 4.03 eV, indirect, from a point near k = (0.29, 0.29, 0) to Γ. The least direct gap is 4.05 eV, at Γ. Here k is in the reciprocal axes of the conventional cell."]}, "run_times": {"this_calculation": ["r²SCAN single point, 2 runs (14 atoms): 3 s (7×7×7 k-mesh) and 4 s (5×5×5 k-mesh, spin-polarised) on 4 vCPUs.", "r²SCAN relaxation (14 atoms, 5×5×5 k-mesh, 5 steps): 4 s on 4 vCPUs (Intel Xeon 6975P-C).", "r²SCAN single point with band energies, 2 runs (14 atoms, 5×5×5 k-mesh): 3 s (bands at 11 k-points) and 4 s (bands at 33 k-points) on 4 vCPUs (AMD EPYC 9R45).", "Together these used 72 vCPU-seconds."]}}